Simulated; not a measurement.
{"formula": "TlH2PO4", "space_group": "P2_1/c", "property": "Seebeck coefficient against doping and temperature", "of": {"carriers": "electrons"}, "method": {"name": "Boltzmann equation at a constant relaxation time, on HSE06's bands with spin–orbit coupling, as our own script fitted them to its levels and r²SCAN's", "program": "The DFT code and BoltzTraP2 26.3.1", "known_error": "In our only tests with gaps over 1 eV in r²SCAN, on three oxides and TiCoSb, whose gaps reach 2.2 eV, it fell short of all 14 measured coefficients, typically by a third. Our checks add no k-points between the lines that a note describes, so a value can occasionally be off by several times what they show, above all where many bands cross near an edge, as in a supercell."}, "notes": ["Each mass is that of one parabolic band with as many electrons and the same conductivity or Seebeck coefficient.", "While one sign of carrier conducts, the coefficient depends on how the relaxation time changes with energy, and not on its length. The second set of values has scattering in proportion to the density of states, which in doped crystals missed measurements by more, nearly always falling short, and sometimes had the wrong sign.", "The highest power factor is sought among the dopings of 10¹⁷ to 10²¹ per cm³ that give the coefficient the carriers' own sign, and leave the Fermi level within 0.5 eV of the gap.", "Doping only moves the Fermi level in the static crystal's bands, which is crude at 10²¹ per cm³. Phonon drag and polarons are left out, and whether the crystal can be so doped or so heated isn't calculated.", "The remaining notes are on the crystal's structure and ground state.", "The gap in r²SCAN is typically 20 to 30% too narrow, by our tests.", "With spin–orbit coupling a gap in r²SCAN is usually too narrow, so it needn't be nearer the real one than the gap without."], "caution": "Some of these results are doubtful; see the notes after them.", "values": {"net_doping_per_cm3": [1e+18, 1e+19, 1e+20, 1e+21], "seebeck_coefficient_microvolt_per_K": {"300 K": [-584, -385, -188, -37], "600 K": [-646, -448, -250, -76], "900 K": [-687, -489, -291, -110]}, "seebeck_coefficient_with_scattering_by_density_of_states_microvolt_per_K": {"300 K": [-574, -376, -181, -19], "600 K": [-632, -433, -235, -44], "900 K": [-661, -462, -264, -66]}, "seebeck_coefficient_by_axis_microvolt_per_K": {"best conducting": {"300 K": [-586, -388, -190, -38], "600 K": [-649, -450, -253, -77], "900 K": [-689, -491, -293, -111]}, "second": {"300 K": [-580, -381, -184, -31], "600 K": [-639, -440, -242, -62], "900 K": [-673, -475, -277, -88]}, "third": {"300 K": [null, null, null, null], "600 K": [null, null, null, -264], "900 K": [null, null, null, -265]}}, "conductivity_over_relaxation_time_1e18_per_ohm_m_s": {"300 K": [0.025, 0.25, 2.5, 22], "600 K": [0.024, 0.24, 2.4, 21], "900 K": [0.023, 0.23, 2.2, 20]}, "conductivity_over_relaxation_time_by_axis_1e18_per_ohm_m_s": {"best conducting": {"300 K": [0.051, 0.51, 5.2, 48], "600 K": [0.05, 0.5, 5.0, 46], "900 K": [0.048, 0.48, 4.8, 43]}, "second": {"300 K": [0.023, 0.23, 2.3, 18], "600 K": [0.021, 0.21, 2.1, 17], "900 K": [0.019, 0.19, 1.9, 15]}, "third": {"300 K": [null, null, null, null], "600 K": [null, null, null, 1.1], "900 K": [null, null, null, 1.7]}}, "fermi_level_above_the_conduction_band_bottom_eV": {"300 K": [-0.12, -0.06, 0.01, 0.2], "600 K": [-0.28, -0.16, -0.03, 0.19], "900 K": [-0.46, -0.28, -0.09, 0.17]}, "conductivity_mass_in_electron_masses": {"300 K": [1.1, 1.1, 1.1, 1.3], "600 K": [1.2, 1.2, 1.2, 1.3], "900 K": [1.2, 1.3, 1.3, 1.4]}, "seebeck_mass_in_electron_masses": {"300 K": [2.0, 2.0, 1.9, 1.2], "600 K": [1.6, 1.6, 1.6, 1.3], "900 K": [1.5, 1.5, 1.5, 1.3]}, "highest_power_factor_over_relaxation_time_1e10_W_per_m_K2_s": {"300 K": 8.9, "600 K": 18, "900 K": 27}, "doping_at_that_power_factor_per_cm3": {"300 K": 1e+20, "600 K": 3e+20, "900 K": 5e+20}, "seebeck_coefficient_at_that_power_factor_microvolt_per_K": {"300 K": -166, "600 K": -167, "900 K": -164}, "gap_of_these_bands_eV": 5.28}, "structure": {"cell": {"a": 6.49, "b": 4.51, "c": 14.058, "beta": 92.95}, "sites": [["Tl", "4e", 0.231, 0.0166, 0.3712], ["H", "2a", 0, 0, 0], ["H", "2b", 0.5, 0, 0], ["H", "4e", 0.2634, 0.5264, 0.1827], ["P", "4e", 0.2642, 0.5155, 0.6207], ["O", "4e", 0.1182, 0.6589, 0.5438], ["O", "4e", 0.162, 0.2275, 0.1761], ["O", "4e", 0.3341, 0.7287, 0.192], ["O", "4e", 0.4599, 0.102, 0.0755]], "relaxed_in": "r²SCAN", "starting_structure": "a calculated one from the Materials Project"}, "ground_state": {"method": "r²SCAN", "program": "dft", "energy_above_hull_meV_per_atom": 6, "magnetic_order": "none"}, "notes_on_the_results": {"notes": ["The bands are r²SCAN's, corrected by a fit to HSE06's own levels at 36 k-points. Near the edges the fit misses a point that is left out of it by about 5 meV, on average.", "The bands have a gap of 5.28 eV, against a gap of 4.46 eV in r²SCAN with spin–orbit coupling.", "The sums count the calculated bands' states within 1.2 eV of the band edges, with BoltzTraP2's limit on the Fermi function's argument (fd._FD_XMAX) set to 60. For the second set, our script finds the mean squared velocity at each energy in bins of 0.005 meV, on up to eight randomly shifted k-meshes.", "BoltzTraP2 interpolated the bands from 812 k-points that symmetry leaves distinct, and misses further points near the edges by about 1 meV. The crystal's lattice planes lie up to 14.0 Å apart, so each k-point near a band edge was put on a line of 16 across the zone, at right angles to those planes. As a check, the sums were repeated with lines of half as many, and with a Fourier series that is smoother from one line to the next, each time with other random shifts. That changes the given tables of Seebeck coefficients and conductivities by 2% or less, with a coefficient's size taken as at least 86 μV/K and at most 500. The values along an axis are null wherever it conducts under 2% as well as the best, since the fit's errors of a few meV can exceed the bands' own dispersion along it.", "The values without an axis are for grains of all orientations side by side. In so low a symmetry the axes are the conductivity's principal ones, which are found anew at each doping and temperature. It can conduct under 5% as well along the third as it does at best, so the coefficient there is of little use.", "The remaining notes are on the crystal's structure and ground state.", "The crystal lies 6 meV per atom above another structure of this formula, a measured one (COD 2103432) in space group P-1."]}, "run_times": {"this_property": ["r²SCAN+SOC single point with band energies, 6 runs (32 atoms, 24 k-points): from 17 s (bands at 6 k-points) to 96 s (bands at 79 k-points) on 16 vCPUs, summing to 4.5 min.", "Gaussian-process model of a hybrid's correction to the bands, 3 runs: 2 s each on 4 vCPUs (AMD EPYC), summing to 6 s.", "HSE06+SOC single point with band energies, 3 runs (32 atoms, 12 k-points, light settings): from 2.7 min (bands at 12 k-points) to 4.9 min (bands at 9 k-points) on 32 vCPUs (Intel Xeon), summing to 10 min.", "r²SCAN+SOC single point with band energies, 7 runs (32 atoms, 24 k-points): from 2.2 min to 3.3 min (both of those: bands at 86 k-points) on 16 vCPUs (Intel Xeon), summing to 19 min.", "BoltzTraP2, band interpolation and Boltzmann transport, 3 runs (32 atoms, 14 bands): from 21 s (412 irreducible k-points) to 33 s (812 irreducible k-points) on 4 vCPUs (AMD EPYC), summing to 78 s.", "Together these used 12 vCPU-hours."]}}